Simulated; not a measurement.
{"subject": "A step of wet etching: the Ge–Ge bond of GeH₂(GeH₃)–GeH₃, attacked in water by OH⁻, with 2 further water molecules", "context": "The cluster is a free molecule that stands for one site of germanium, with no lattice to hold it. The etchant is met in TMAH, KOH and ammonia baths. Clusters and etchants are crossed systematically, so this needn't be a workable etch, and one step's rate isn't a film's etch rate.", "cluster_smiles": "[GeH3][GeH2:1][GeH3:2]", "etchant_smiles": "[OH-:3]", "numbered_atoms": "1 is the centre, 2 leaves it, and 3 or an atom like it attacks. Protons on N, O, S and halogens are free to move, so the names are of the starting forms.", "total_charge": -1, "method": {"search": "A learned potential (OrbMol-v2), with a correction for the solvent that we fitted to DFT, searched at random for the complexes, intermediates and saddles, with protons passing directly or by way of the other molecules. It kept only paths on which the named etchant breaks the named bond, though a water may bind the centre too, and which leave the cluster's other bonds whole. So an attack by another of the molecules, on another bond or on a capping group may be faster. Most of that search ran on a quicker network that we taught to copy the potential, which then refined the lowest. All structures are closed shells, so no path by way of radicals, or of the solid's own electrons and holes, was searched.", "structures_and_vibrations": "B3LYP-D4 in PySCF, in a C-PCM continuum of water with SMD's radii (but at least 2 Å for metals), then converged the lowest candidates, followed each saddle downhill to both its ends by relaxations in short steps, and gave the vibrations, by differences of its forces. Its basis is def2-SVP on H to F, and def2-TZVP on heavier atoms without the main groups' f functions, with diffuse functions on N, chalcogens and halogens. Every structure, vibration and energy here is from DFT or beyond. ", "energies": "Final energies are single points by PySCF, in the def2-TZVPD basis with density fitting, in SMD's continuum of water at 25 °C, with SMD18's radii for Br and I and at least 2 Å for each metal. Elements past Kr have def2's scalar-relativistic core potentials, and there is no other relativity, no spin–orbit coupling and no counterpoise correction. The second continuum is C-PCM, with 1.2 times the van der Waals radii (1.32 Å for H, and at least 2.4 Å for metals) and no surface tensions. The values in a vacuum are on the same structures. There most ions with two or more negative charges don't bind their last electrons, which only the basis holds in. CCSD(T) is a composite estimate of its basis limit in a vacuum, with ωB97M-V's solvation energy added: Hartree–Fock in quadruple zeta, MP2's correlation extrapolated from triple and quadruple zeta (both by PySCF), and Psi4's DLPNO-CCSD(T) less its local MP2 in triple zeta, with its normal cut-offs, but for a tight one on pairs and looser ones on triples. The bases are jun-cc-pV(n+d)Z for H, B to F and Al to Cl, cc-pwCVnZ for the d block, and aug-cc-pwCVnZ less its highest diffuse shell for the heavier p block, with core potentials from Cu on. The d block's outer cores and the heavier p block's d shells are correlated, and other cores are frozen. On 14 small reactions of ours, the local approximation was 0.014 eV (0.6% of their mean size) from canonical CCSD(T) on average, and at most 0.04 eV (3%), and bound every complex a little too weakly.", "charges_and_bond_orders": "Charges, Wiberg's bond orders (both in intrinsic atomic orbitals) and frontier levels are ωB97M-V's in SMD. Atoms are numbered by their lines in that point's own structure, and angles are in degrees.", "free_energies": "A free energy adds to each method's energy the zero-point and thermal terms of a rigid rotor and harmonic oscillator, with Grimme's free-rotor entropy for soft modes, at 1 mol/L. Each state is the lowest arrangement that was found for it, with no symmetry number or entropy of conformers, so values are for one bond. Changes of conformer and of hydrogen bonds, the moves of protons away from an intermediate's centre or within the reactants' and products' complexes, and a metal's uptake of water are all taken to be fast.", "barriers_and_rates": "The barrier is the largest rise in free energy along the path, from the separate reactants, their complex, or any intermediate that is reached before that rise's top. B3LYP-D4, with estimated thermal terms, judges which minima off the path are so reached. But where such a minimum seemed deep enough to raise the barrier, and its way in lay within about 30 kJ/mol of that top, ωB97M-V at 25 °C settles it for all methods. Every method's barrier is along the path that is lowest by ωB97M-V, which needn't be its own lowest. Rates are Eyring's, with no tunnelling or recrossing. The continuum is that of pure water at 25 °C at every temperature, which is a rough stand-in for a hot or concentrated bath, and its own entropy is counted in the energy. Bringing molecules together costs a gas's entropy here, so a barrier from the separate reactants probably grows too fast with temperature, by roughly 15 kJ/mol in 100 K, and these rates give no reliable activation energy."}, "known_errors": "These calculations missed their check against measurements, in every method. On 31 measured rates of molecules in water, ωB97M-V's barriers are 13 kJ/mol (17%) off on average, which is over a hundredfold in rate. It orders 49 of 53 clearly different pairs of molecules' rates rightly, but its differences are about as far off as the measured ones are large. Against 19 etch rates of Si, Ge and their compounds, each taken as one site's barrier, it's 27 kJ/mol (30%) off, and orders only 16 of 21 clear pairs rightly, so it doesn't predict selectivities. Its 22 activation energies are 30 kJ/mol (51%) too low on average. No molecule tested an oxidation, fluoride's attack on Si, or any bond of Si or Ge but Si–O, and nothing tested HfO₂, ZrO₂, a low-k film or any III–V compound but AlN. For bonds of Ge, ωB97M-V rightly makes SiGe slower than Si in TMAH, but with a barrier 40 kJ/mol (46%) too high. That of Ge in H₂O₂ is 57 (83%) too high, which wrongly makes it slower than Si there, though it really etches far faster. Water's own path also runs in such a bath, so a barrier above water's doesn't mean that this etchant slows the step. In our own tests, three new searches in place of the one, with an earlier and less thorough way of following them up, moved 102 barriers by 4 kJ/mol (6%) on average, 13 of them by over 10, and by at most 26. Converging and vibrating the structures again in a triple-zeta basis on every atom moved 21 smaller cases' barriers by 1.2 kJ/mol (1.4%) on average, and by at most 4. The forces leave out the grid's response. Adding it, on a finer grid, moved 34 structures' free energies by 0.3 kJ/mol on average (0.4% of a typical barrier), and by at most 3.", "separate_reactants": {"about": "The zero of every level is the cluster alone at 1 mol/L, and the etchant together with its waters at 1 mol/L, each in the continuum.", "cluster": {"centre": "Ge2", "centre's_charge": 0.15, "centre's_neighbours": [{"atoms": "Ge2–Ge3", "group": "GeH₃, which leaves", "length_ang": 2.437, "bond_order": 0.99, "charge": 0.28}, {"atoms": "Ge2–Ge1", "group": "GeH₃", "length_ang": 2.437, "bond_order": 0.99, "charge": 0.28, "angle_from_the_leaving_atom": 111}, {"atoms": "Ge2–H7", "group": "H", "length_ang": 1.546, "bond_order": 0.97, "charge": -0.08, "angle_from_the_leaving_atom": 110}, {"atoms": "Ge2–H8", "group": "H", "length_ang": 1.546, "bond_order": 0.97, "charge": -0.08, "angle_from_the_leaving_atom": 110}], "highest_filled_eV": -9.348, "lowest_empty_eV": 1.337}, "etchant_with_its_waters": {"molecules": "OH⁻ + 2 H₂O", "highest_filled_eV": -9.597}}, "mechanism": "direct: no adduct of the new group was found to lie on the path", "lowest_path_found": [{"point": "the reactants' complex", "molecules": "Ge₃H₈ + OH⁻ + 2 H₂O", "free_energy_at_25_C_kJ_per_mol": {"ωB97M-V": 27.7, "PBE0-D3(BJ)": 27.4, "r²SCAN-D4": 27.1, "LC-ωPBE-D3(BJ)": 27.5, "ωB97M-V in C-PCM": 38.4}, "energy_without_thermal_terms_by_ωB97M-V_kJ_per_mol": -21.0, "centre": "Ge2", "centre's_charge": 0.14, "centre's_neighbours": [{"atoms": "Ge2–Ge3", "group": "GeH₃, which leaves", "length_ang": 2.435, "bond_order": 1.0, "charge": 0.28}, {"atoms": "Ge2–Ge1", "group": "GeH₃", "length_ang": 2.435, "bond_order": 1.0, "charge": 0.27, "angle_from_the_leaving_atom": 110}, {"atoms": "Ge2–H10", "group": "H", "length_ang": 1.545, "bond_order": 0.96, "charge": -0.08, "angle_from_the_leaving_atom": 109}, {"atoms": "Ge2–H11", "group": "H", "length_ang": 1.546, "bond_order": 0.97, "charge": -0.07, "angle_from_the_leaving_atom": 110}], "imaginary_modes_counted_as_real_per_cm": ["17i"]}, {"point": "held point 1", "what": "No lower saddle was found for this part, in which Ge2–O4 forms, Ge2–Ge3 breaks and H16 moves from O4 to O5. In its place this is the structure relaxed with Ge2–Ge3 held apart, from which DFT falls to the bonded side when it's let go.", "force_left_on_that_bond_eV_per_ang": 0.11, "free_energy_at_25_C_kJ_per_mol": {"ωB97M-V": 75.7, "PBE0-D3(BJ)": 86.6, "r²SCAN-D4": 83.7, "LC-ωPBE-D3(BJ)": 96.0, "ωB97M-V in C-PCM": 70.6}, "energy_without_thermal_terms_by_ωB97M-V_kJ_per_mol": 27.1, "centre": "Ge2", "centre's_charge": 0.66, "centre's_neighbours": [{"atoms": "Ge2–Ge3", "group": "GeH₃, which leaves", "length_ang": 3.996, "bond_order": 0.06, "charge": -0.46}, {"atoms": "Ge2–Ge1", "group": "GeH₃", "length_ang": 2.438, "bond_order": 0.97, "charge": 0.24, "angle_from_the_leaving_atom": 70}, {"atoms": "Ge2–O4", "group": "OH", "length_ang": 1.86, "bond_order": 0.68, "charge": -0.85, "hydrogen_bonds_accepted": 1, "angle_from_the_leaving_atom": 173}, {"atoms": "Ge2–H10", "group": "H", "length_ang": 1.536, "bond_order": 0.95, "charge": -0.09, "angle_from_the_leaving_atom": 75}, {"atoms": "Ge2–H11", "group": "H", "length_ang": 1.541, "bond_order": 0.94, "charge": -0.09, "angle_from_the_leaving_atom": 81}]}, {"point": "intermediate 1", "what": "an intermediate with the bond broken and a new group on the centre", "molecules": "Ge₂H₆O + GeH₃⁻ + 2 H₂O", "free_energy_at_25_C_kJ_per_mol": {"ωB97M-V": 68.0, "PBE0-D3(BJ)": 73.8, "r²SCAN-D4": 70.2, "LC-ωPBE-D3(BJ)": 86.7, "ωB97M-V in C-PCM": 57.0}, "energy_without_thermal_terms_by_ωB97M-V_kJ_per_mol": 14.8, "centre": "Ge2", "centre's_charge": 0.68, "centre's_neighbours": [{"atoms": "Ge2–Ge3", "group": "GeH₃, which leaves", "length_ang": 4.123, "bond_order": 0, "charge": -0.41}, {"atoms": "Ge2–Ge1", "group": "GeH₃", "length_ang": 2.436, "bond_order": 0.97, "charge": 0.25, "angle_from_the_leaving_atom": 77}, {"atoms": "Ge2–O4", "group": "OH", "length_ang": 1.839, "bond_order": 0.72, "charge": -0.85, "hydrogen_bonds_accepted": 1, "angle_from_the_leaving_atom": 55}, {"atoms": "Ge2–H10", "group": "H", "length_ang": 1.54, "bond_order": 0.95, "charge": -0.09, "angle_from_the_leaving_atom": 157}, {"atoms": "Ge2–H11", "group": "H", "length_ang": 1.544, "bond_order": 0.93, "charge": -0.1, "angle_from_the_leaving_atom": 81}]}, {"point": "saddle 1", "what": "Between the two ends of its descents, H18 moves from O6 to Ge3.", "unstable_mode_per_cm": "1319i", "that_mode_mostly_changes": ["O6–H18", "Ge3–H18"], "free_energy_at_25_C_kJ_per_mol": {"ωB97M-V": 96.9, "PBE0-D3(BJ)": 94.1, "r²SCAN-D4": 82.5, "LC-ωPBE-D3(BJ)": 104.0, "ωB97M-V in C-PCM": 81.0}, "energy_without_thermal_terms_by_ωB97M-V_kJ_per_mol": 63.8, "centre": "Ge2", "centre's_charge": 0.67, "centre's_neighbours": [{"atoms": "Ge2–Ge3", "group": "GeH₄, which leaves", "length_ang": 4.18, "bond_order": 0, "charge": -0.04}, {"atoms": "Ge2–Ge1", "group": "GeH₃", "length_ang": 2.443, "bond_order": 0.96, "charge": 0.22, "angle_from_the_leaving_atom": 68}, {"atoms": "Ge2–O6", "group": "O", "length_ang": 1.797, "bond_order": 0.83, "charge": -0.91, "hydrogen_bonds_accepted": 3, "angle_from_the_leaving_atom": 42}, {"atoms": "Ge2–H10", "group": "H", "length_ang": 1.55, "bond_order": 0.92, "charge": -0.12, "angle_from_the_leaving_atom": 121}, {"atoms": "Ge2–H11", "group": "H", "length_ang": 1.55, "bond_order": 0.92, "charge": -0.12, "angle_from_the_leaving_atom": 128}], "other_changing_bonds": [{"atoms": "Ge3–H18", "length_ang": 1.769, "bond_order": 0.63}, {"atoms": "O6–H18", "length_ang": 1.332, "bond_order": 0.32}]}, {"point": "the products' complex", "molecules": "Ge₂H₅O⁻ + GeH₄ + 2 H₂O", "free_energy_at_25_C_kJ_per_mol": {"ωB97M-V": 38.4, "PBE0-D3(BJ)": 47.7, "r²SCAN-D4": 37.4, "LC-ωPBE-D3(BJ)": 41.4, "ωB97M-V in C-PCM": 39.9}, "energy_without_thermal_terms_by_ωB97M-V_kJ_per_mol": -6.3, "centre": "Ge2", "centre's_charge": 0.69, "centre's_neighbours": [{"atoms": "Ge2–Ge3", "group": "GeH₄, which leaves", "length_ang": 4.468, "bond_order": 0, "charge": 0.39}, {"atoms": "Ge2–Ge1", "group": "GeH₃", "length_ang": 2.448, "bond_order": 0.94, "charge": 0.2}, {"atoms": "Ge2–O4", "group": "O", "length_ang": 1.77, "bond_order": 0.92, "charge": -1.04, "hydrogen_bonds_accepted": 2}, {"atoms": "Ge2–H10", "group": "H", "length_ang": 1.557, "bond_order": 0.9, "charge": -0.15}, {"atoms": "Ge2–H11", "group": "H", "length_ang": 1.559, "bond_order": 0.9, "charge": -0.14}]}], "barrier": {"at_25_C_kJ_per_mol": {"ωB97M-V": 96.9, "PBE0-D3(BJ)": 94.1, "r²SCAN-D4": 83.7, "LC-ωPBE-D3(BJ)": 104.0, "ωB97M-V in C-PCM": 81.0}, "range_over_the_methods_kJ_per_mol": 23.0, "that_range_as_percent_of_ωB97M-V's_barrier": 24, "by_ωB97M-V_it_runs": "from the separate reactants to saddle 1", "its_parts_by_ωB97M-V_kJ_per_mol": {"energy_in_a_vacuum": -29.3, "the_continuum": 93.1, "zero_point_energy": -8.7, "thermal_enthalpy": 3.1, "minus_T_times_entropy": 38.7}, "the_same_rise_by_the_structures'_B3LYP-D4_kJ_per_mol": 96.7}, "rates": [{"celsius": 25, "barrier_by_ωB97M-V_kJ_per_mol": 96.9, "log10_of_the_rate_per_second_with_1_mol_per_L_of_etchant": {"ωB97M-V": -4.2, "PBE0-D3(BJ)": -3.7, "r²SCAN-D4": -1.9, "LC-ωPBE-D3(BJ)": -5.4, "ωB97M-V in C-PCM": -1.4}, "log10_of_the_dilute_rate_constant_from_the_separate_reactants_by_ωB97M-V_L_per_mol_s": -4.2}, {"celsius": 80, "barrier_by_ωB97M-V_kJ_per_mol": 105.0, "log10_of_the_rate_per_second_with_1_mol_per_L_of_etchant": {"ωB97M-V": -2.7, "PBE0-D3(BJ)": -2.2, "r²SCAN-D4": -0.7, "LC-ωPBE-D3(BJ)": -3.7, "ωB97M-V in C-PCM": -0.3}}], "net_reaction": {"about": "That bond's reaction with the neutral reagent, between separate molecules in the continuum with no explicit water, each at 1 mol/L but for water, which is pure. Against eight measured equilibria, ωB97M-V's net reactions are 28 kJ/mol (109%) too favourable for the four in which HF replaces a borate's OH, and 6 (47%) off on average for the rest.", "smiles": "O + [GeH3][GeH2][GeH3] >> [GeH4] + [OH][GeH2][GeH3]", "free_energy_at_25_C_kJ_per_mol": {"ωB97M-V": 8.3, "PBE0-D3(BJ)": 20.3, "r²SCAN-D4": 10.3, "LC-ωPBE-D3(BJ)": 12.8, "CCSD(T)": 15.0, "ωB97M-V in C-PCM": 9.5}, "energy_without_thermal_terms_by_ωB97M-V_kJ_per_mol": 27.6}, "starts_in_the_search": 8941, "series": ["Ge–GeH₃, with H or GeH₃ on the centre, in which what changes is the number of GeH₃ groups on the centre", "Ge(GeH₃)–GeH₃, with H or OH on the centre, in which what changes is the number of OH groups on the centre", "Ge(GeH₃)–GeH₃, with H or F on the centre, in which what changes is the number of F groups on the centre", "MH₂ with two M′H₃ groups, one of which leaves, in which what changes is the elements M and M′", "GeH₂(GeH₃)–GeH₃ with each etchant"], "structures_ang": {"the separate cluster": ["Ge 0.078 -1.775 1.013", "Ge -0.942 0.286 0.205", "Ge 0.616 1.564 -1.163", "H 1.325 -1.458 1.865", "H -0.905 -2.591 1.881", "H 0.518 -2.656 -0.175", "H -2.202 -0.053 -0.624", "H -1.400 1.145 1.406", "H -0.028 2.865 -1.689", "H 1.074 0.728 -2.376", "H 1.867 1.945 -0.344"], "the reactants' complex": ["Ge -0.692 -1.567 -1.006", "Ge -0.894 -0.620 1.229", "Ge -2.493 1.216 1.231", "O 3.093 -1.078 0.557", "O 2.532 0.366 -1.501", "O 0.992 2.291 -0.730", "H -0.546 -0.454 -2.062", "H 0.515 -2.519 -1.124", "H -1.970 -2.369 -1.337", "H 0.473 -0.112 1.738", "H -1.365 -1.719 2.209", "H -2.601 1.880 2.620", "H -3.894 0.709 0.829", "H -2.067 2.296 0.214", "H 2.303 -1.039 1.115", "H 2.060 -0.172 -2.152", "H 2.850 -0.516 -0.271", "H 1.572 1.503 -1.044", "H 0.131 1.904 -0.514"], "held point 1": ["Ge -0.119 -0.697 1.321", "Ge -0.997 1.122 -0.044", "Ge -2.335 -2.390 -1.404", "O -0.179 2.694 0.521", "O 2.496 2.178 0.527", "O 2.625 0.127 -1.338", "H 0.648 -1.714 0.454", "H 0.862 -0.106 2.359", "H -1.247 -1.426 2.074", "H -0.575 1.092 -1.520", "H -2.511 1.366 0.108", "H -1.069 -3.114 -2.077", "H -3.394 -3.106 -2.381", "H -2.488 -3.504 -0.256", "H -0.469 2.938 1.415", "H 1.534 2.413 0.576", "H 2.704 1.811 1.399", "H 2.560 0.837 -0.656", "H 1.953 -0.521 -1.078"], "intermediate 1": ["Ge 1.299 -0.791 1.823", "Ge 1.026 -1.829 -0.364", "Ge -2.617 0.009 0.225", "O 0.244 -0.625 -1.514", "O -0.233 2.608 0.081", "O 1.711 1.642 -1.720", "H 2.175 -1.691 2.719", "H -0.067 -0.592 2.505", "H 1.990 0.577 1.669", "H 2.358 -2.138 -1.072", "H 0.126 -3.082 -0.344", "H -3.027 0.626 1.642", "H -2.744 -1.512 0.701", "H -4.089 0.088 -0.395", "H -0.594 -0.286 -1.104", "H -0.852 1.846 0.040", "H 0.478 2.360 -0.551", "H 1.206 0.786 -1.727", "H 1.611 2.002 -2.613"], "saddle 1": ["Ge 0.936 -1.734 1.962", "Ge 0.780 0.657 1.487", "Ge -1.147 -1.618 -1.442", "O -2.137 2.567 -0.080", "O 1.454 1.962 -2.029", "O -0.039 0.942 -0.087", "H -0.454 -2.404 1.993", "H 1.596 -1.954 3.343", "H 1.795 -2.465 0.909", "H -0.026 1.382 2.595", "H 2.194 1.289 1.418", "H -1.638 -1.483 -2.928", "H -0.183 -2.852 -1.556", "H -2.403 -2.284 -0.772", "H -1.331 1.967 -0.072", "H 0.910 1.563 -1.285", "H 2.018 1.236 -2.334", "H -0.506 -0.168 -0.658", "H -1.820 3.397 -0.465"], "the products' complex": ["Ge -2.360 0.133 1.254", "Ge -1.257 -1.617 -0.054", "Ge 2.116 1.132 0.960", "O -0.477 -0.952 -1.497", "O -0.705 1.610 -1.788", "O 1.978 -1.656 -1.926", "H -3.029 -0.449 2.522", "H -1.379 1.231 1.717", "H -3.473 0.830 0.436", "H -0.212 -2.350 0.837", "H -2.326 -2.677 -0.459", "H 3.083 1.536 2.089", "H 1.376 -0.155 1.349", "H 2.919 0.902 -0.333", "H 1.102 2.267 0.734", "H -0.612 0.603 -1.650", "H -0.276 2.004 -1.015", "H 1.014 -1.378 -1.733", "H 2.517 -1.014 -1.443"]}, "run_times": ["search by a learned potential (OrbMol-v2) plus a model of solvation, 3 runs (8 to 19 atoms): 83 to 1,113 s each on 16 vCPUs (AMD EPYC).", "convergence of saddles, with the descents to their ends, by B3LYP-D4 in C-PCM water, in PySCF, 2 runs (19 atoms): 291 to 594 s each on 8 vCPUs (AMD EPYC, Intel Xeon).", "relaxation of the lowest candidates by B3LYP-D4 in C-PCM water, in PySCF, 3 runs (19 atoms): 283 to 372 s each on 8 vCPUs (AMD EPYC).", "vibrations by B3LYP-D4 in C-PCM water, in PySCF, 5 runs (19 atoms): 296 to 391 s each on 16 vCPUs (AMD EPYC, Intel Xeon).", "relaxation of the lowest candidates by B3LYP-D4 in C-PCM water, in PySCF, 5 runs (3 to 11 atoms): 17 to 58 s each on 4 vCPUs (AMD EPYC).", "vibrations by B3LYP-D4 in C-PCM water, in PySCF, 5 runs (3 to 11 atoms): 7 to 227 s each on 4 vCPUs (AMD EPYC).", "search by a learned potential (OrbMol-v2) plus a model of solvation, 3 runs (3 to 9 atoms): 10 to 26 s each on 4 vCPUs (AMD EPYC).", "def2-TZVPD single points in PySCF, in four functionals in SMD water, and in ωB97M-V also in C-PCM and a vacuum, 10 runs (3 to 19 atoms): 18 to 540 s each on 4 vCPUs (AMD EPYC, Intel Xeon)."]}